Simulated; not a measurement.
{"formula": "K4Nb6O17", "space_group": "Pnma", "property": "the electronic and static permittivities, Born charges and optical vibrations at Γ", "method": {"name": "the dielectric response, starting from the crystal as relaxed in r²SCAN+D4", "program": "our DFT code", "run_in": "r²SCAN+D4", "as_run": ["Our DFT code calculated the response to a field by perturbation theory in r²SCAN, and the vibrations at Γ from displacements in r²SCAN+D4, for the relaxed crystal."], "by_quantity": ["birefringence: r²SCAN, of the electrons alone, at long wavelengths; in size", "electronic permittivity: r²SCAN", "refractive index: r²SCAN, of the electrons alone, at long wavelengths"], "in_general": "Perturbation theory gives the electronic permittivity and, except in most magnets, the Born charges. Where it can't take the ground state's functional, another stands in. Harmonic vibrations give the ions' part. Against measurements, r²SCAN's electronic permittivity was typically 5% off (HSE06's 2%), at worst 31% high or 66% low, and the top frequency 3%. Across 120 crystals, r²SCAN's static permittivity was typically 4% off below 20, and 21% above. Our DFT code gives the electrons' response and force constants. A repeat uses VASP. Our own scripts take slopes where runs give only forces or Berry phases, impose symmetry and sum rules, find the modes, and apply Gonze and Lee's formulas."}, "notes": ["Our DFT code calculated the response to a field by perturbation theory in r²SCAN, and the vibrations at Γ from displacements in r²SCAN+D4, for the relaxed crystal."], "caution": "Some of these results are doubtful; see the notes after them.", "structure": {"cell": {"a": 32.919, "b": 7.817, "c": 6.48}, "sites": [["K", "4c", 0.0197, 0.25, 0.2192], ["K", "4c", 0.0842, 0.25, 0.6644], ["K", "4c", 0.2174, 0.25, 0.3504], ["K", "4c", 0.2806, 0.25, 0.8481], ["Nb", "4c", 0.4051, 0.25, 0.3588], ["Nb", "4c", 0.4518, 0.25, 0.8157], ["Nb", "8d", 0.1258, 0.0069, 0.2359], ["Nb", "8d", 0.1751, 0.0023, 0.7926], ["O", "4c", 0.0043, 0.25, 0.627], ["O", "4c", 0.1198, 0.25, 0.212], ["O", "4c", 0.1698, 0.25, 0.7753], ["O", "4c", 0.3422, 0.25, 0.2829], ["O", "4c", 0.3806, 0.25, 0.6963], ["O", "4c", 0.4297, 0.25, 0.1067], ["O", "4c", 0.4549, 0.25, 0.5117], ["O", "8d", 0.0678, 0.5117, 0.3073], ["O", "8d", 0.1086, 0.5122, 0.9106], ["O", "8d", 0.1488, 0.0038, 0.4963], ["O", "8d", 0.1796, 0.5024, 0.0913], ["O", "8d", 0.226, 0.5242, 0.7079]], "relaxed_in": "r²SCAN+D4", "starting_structure": "a measured one from the Crystallography Open Database"}, "values": {"electronic_permittivity": "3.76 (in r²SCAN)", "static_permittivity": 21.2, "refractive_index": "1.94 (in r²SCAN)", "birefringence": "0.191 (in r²SCAN)", "lowest_optical_vibration_at_Γ_in_cm⁻¹": 18, "highest_vibration_at_Γ_without_the_longitudinal_shift_in_cm⁻¹": 923, "highest_vibration_at_Γ_with_the_longitudinal_shift_in_cm⁻¹": 942}, "notes_on_the_results": {"notes": ["Electronic permittivity ε∞, with the ions held: 3.28 along a, 4.01 along b and 4.00 along c, with a mean of 3.76. Well below the gap and above the vibrations, the mean gives a refractive index of 1.940, and the birefringence is 0.191.", "Born charges in e, as means over directions, with their range over an element's sites: K +1.28 to +1.29, Nb +4.99 to +6.46, O −3.15 to −1.84.", "Static permittivity, with the ions free and the cell held: 9.17 along a, 32.5 along b and 21.8 along c, with a mean of 21.2. Of the 17.4 that the ions add to the mean, 1.79 comes from the vibration at 175 cm⁻¹ (kinetic energy 70% O and 28% Nb) and 1.56 from that at 84 cm⁻¹ (76% Nb and 17% O). The lowest vibration that adds 0.1 or more is at 70 cm⁻¹ (60% Nb, 21% K and 20% O), and adds 0.66. The polar vibrations' mean frequency, weighted by what each adds and taken over inverse squares, is 135 cm⁻¹. That leaves out those under 70 cm⁻¹, which together add only 0.05.", "Optical vibrations at Γ, without the longitudinal shift, run from 18 to 923 cm⁻¹, and number 321. The lowest one's kinetic energy is 58% Nb, 26% O and 15% K, and the highest one's 85% O and 15% Nb. With the field that a long polar wave brings, the highest frequency in any direction is 942 cm⁻¹, and that vibration's kinetic energy is 92% O.", "The lowest frequency is too near zero to tell whether the crystal would distort, since for such a vibration a real one under 20 cm⁻¹ can't be told from an imaginary one."], "on_the_method": {"caveats": ["The lowest frequency is too near zero to tell whether the crystal would distort, since for such a vibration a real one under 20 cm⁻¹ can't be told from an imaginary one."]}}, "run_times": {"this_calculation": ["Our DFT code, r²SCAN+D4 finite-difference Γ-point phonons with their ground state (108 atoms, 12 k-points): 2.4 h on 16 vCPUs (Intel Xeon).", "Our DFT code, r²SCAN DFPT permittivity and Born charges with their ground state (108 atoms, 12 k-points, further k-points of its own for the field's response): 2.9 min on 16 vCPUs (AMD EPYC).", "Together these used 40 vCPU-hours."]}}